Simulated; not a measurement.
{"formula": "U2N2Te", "space_group": "I4/mmm", "property": "plasma frequency and Fermi velocity", "method": {"name": "r²SCAN", "program": "The DFT code and BoltzTraP2 26.3.1", "known_error": "In our tests on 28 metals, its plasma frequencies missed the measured ones by 13% in the median and were mostly too high, most of all in the magnets Fe and FeSn, at 1.7 and 2.6 times the measured."}, "notes": ["In reality an actinide's 5f bands are much changed by spin–orbit coupling and by correlation, which are left out, so these figures are only a rough guide wherever those bands reach the Fermi level.", "These are the figures of the magnetic order that is given, and can change much with that order.", "The remaining notes are on the crystal's structure and ground state.", "A partly filled 5f shell has several states in r²SCAN, and a calculation can end in one that is up to 0.1 eV per atom above the lowest, with another gap and another ranking of the magnetic orders. In our tests, r²SCAN's volumes for metals with moments on uranium ran from 4% too small to 7% too large. In our tests against measurement, r²SCAN bound U₂N₃ too strongly, by 0.12 to 0.15 eV per atom, though it had UN's formation energy right.", "Spin–orbit coupling, which is left out, splits the 5f bands of uranium, and DFT can miss strong correlation in them, so the real states at the Fermi level may be quite different.", "r²SCAN can give a metal moments that are too large, or that the real one lacks, and can choose the wrong order."], "caution": "The crystal's structure or ground state is in some doubt; see the notes after the results.", "structure": {"cell": {"a": 3.917, "c": 12.753}, "sites": [["U", "4e", 0, 0, 0.3394], ["N", "4d", 0, 0.5, 0.25], ["Te", "2a", 0, 0, 0]], "relaxed_in": "r²SCAN", "starting_structure": "a measured one from the Crystallography Open Database"}, "values": {"plasma_frequency_eV": 0.9, "rms_fermi_velocity_1e5_m_per_s": 1.27, "resistivity_times_mean_free_path_1e-16_ohm_m2": 87.6, "lowest_plasma_frequency_eV": 0.59, "highest_plasma_frequency_eV": 1.02, "resistivity_times_mean_free_path_along_best_axis_1e-16_ohm_m2": 70.5, "resistivity_times_mean_free_path_along_worst_axis_1e-16_ohm_m2": 169, "spin_polarisation_of_current_percent": 100}, "ground_state": {"method": "r²SCAN", "program": "dft", "energy_above_hull_meV_per_atom": null, "magnetic_order": "ferromagnetic"}, "notes_on_the_results": {"notes": ["BoltzTraP2 interpolated the bands from 1588 irreducible k-points. The sums over the Fermi surface are at 300 K, without spin–orbit coupling, averaged over the domains of the orbitals' order. The plasma frequency is Drude's, unscreened. All electrons are taken to have one mean free path λ, which isn't calculated. Correlations that make electrons heavier are left out.", "The plasma frequency is 1.02 eV in the ab plane and 0.59 along c, with a root mean square of 0.90.", "The resistivity times λ is 70.5 × 10⁻¹⁶ Ω m² in the ab plane and 169 along c, with a harmonic mean of 87.6.", "The mean plasma frequency is 0.90 eV for the majority spin and 0.00 eV for the minority spin, which add in squares. In these sums the two spins have 0.38 and 0.00 states per eV and atom. With one relaxation time, the current's spin polarisation is 100%, in favour of the majority spin.", "The remaining notes are on the crystal's structure and ground state.", "The ground state's moments on uranium are the spins alone, without the orbital moments that spin–orbit coupling brings. The real moments on uranium, and their order, may be quite different, and in many such metals they vanish.", "An order of the f orbitals strains the crystal by up to 0.6% and shifts atoms by up to 0.01 Å, which is averaged out in the structure that is given.", "The f electrons can settle in several states here, and a plain start needn't reach the lowest. So after a first relaxation and search of the magnetic orders, the DFT code searched for it, on coarse settings and with no symmetry imposed. The r²SCAN structure and order were then found again, starting from that search's orbitals, which may have less symmetry than the structure that is given. A lower state may still exist, as in a larger cell. The crystal isn't compared with competing phases, since their orbitals weren't searched in that way. The ground state wasn't run with spin–orbit coupling, since such a run can't be started from chosen orbitals here."]}, "run_times": {"this_property": ["r²SCAN single point with band energies, 6 runs (5 atoms, 972 k-points, spin-polarised): from 3.7 min (bands at 320 k-points) to 8.5 min (bands at 794 k-points) on 4 vCPUs (Intel Xeon), summing to 37 min.", "BoltzTraP2, band interpolation and Boltzmann transport, 3 runs (5 atoms, 6 bands): from 5 s (230 irreducible k-points) to 19 s (1,588 irreducible k-points) on 4 vCPUs, summing to 31 s.", "Together these used 2.5 vCPU-hours."]}}